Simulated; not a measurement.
{"material": "amorphous Hf₈₉Si₁₁ oxide", "family": "amorphous high-κ oxides", "design": {"base": "Hf", "second": "Si", "second_percent": 11, "third": null, "third_percent": 0, "fourth": null, "fourth_percent": 0, "nitrogen": 0}, "nominal_atomic_percent": {"Hf": 29.67, "O": 66.67, "Si": 3.67}, "method": "One cell of this glass, which learned potentials quenched from the melt and DFT then relaxed. One cell's values scatter about the glass's. Springs kept the hot anions from pairing. So fast a quench leaves more disorder than a real glass has, and the composition may really crystallise or unmix. VASP then calculated the cells in r²SCAN+rVV10 at one k-point, without spin. A cell counts as relaxed if no force is over 0.15 eV/Å. A learned potential proposes how the ions follow a strain or a field, and directions in which it slides are pinned. That can leave one cell's modulus a fifth too high. The moduli are Voigt's averages, an upper bound. Neighbours are counted within 1.32 times the cation's usual distance to its three nearest anions, and their means are over the cations. The mean bond length averages each kind of bond's median. The formation energy is from the elements' crystals and molecules, whose runs had their own cutoff and k-meshes, with no correction. The electrons' responses are plain r²SCAN's. The spectrum is of independent electrons on a finer mesh, with the empty bands raised by HSE06's shift. Tauc's line is fitted where α is 30,000 to 200,000 per cm, and no gap is given where it ends well below the cells' lowest transitions. The index is at 633 nm, from ε∞ in a finite field, with that spectrum's dispersion.", "check_against_measurements": {"summary": "Against measurements on dense films and bulk glasses of oxides and oxynitrides, this method's mean error, and its root-mean-square error in a change, were: density 1% low and 5% (45 cases); Young's modulus 18% low and 21% (29 cases); index 1% high and 3% (34 cases); dielectric constant κ 3% low and 37% (76 cases); Tauc gap 13% low and 23% (31 cases, and 1 with no value). Over amorphous materials of all sorts, they were 1% high and 2% for 50 bond lengths, and 1% high and 13% for 53 coordination numbers. No formation energy or thermal conductivity was compared.", "properties": {"density": {"bar": "met", "least_change_taken_as_resolved": "12%"}, "Young's modulus": {"bar": "missed, with an error in a change of 21% (23% among films), against a bar of 11% and 64% for predicting no change", "least_change_taken_as_resolved": "26%"}, "refractive index": {"bar": "missed, with an error in a change of 4.1% among films, against a bar of 3.5% and 19% for predicting no change", "least_change_taken_as_resolved": "7%"}, "dielectric constant κ": {"bar": "missed, with an error in a change of 37% (45% among films), against a bar of 15% and 90% for predicting no change", "least_change_taken_as_resolved": "57%"}, "Tauc gap": {"bar": "missed, with an error in a change of 23%, against a bar of 9% and 39% for predicting no change", "least_change_taken_as_resolved": "26%"}, "mean bond length": {"bar": "missed, with an error in a change of 2.7% among films, against a bar of 2% and 22% for predicting no change", "least_change_taken_as_resolved": "4%"}, "mean coordination number": {"bar": "missed, with an error in a change of 13% (15% among films), against a bar of 10% and 69% for predicting no change", "least_change_taken_as_resolved": "17%"}}}, "atoms_in_the_cell": {"Hf": 30, "O": 68, "Si": 4}, "density_g_per_cm3": 8.922, "youngs_modulus_gpa": 156.222, "mean_coordination": 6.265, "mean_bond_length_angstrom": 2.068, "formation_energy_ev_per_atom": -3.653, "static_dielectric_constant": 18.078, "refractive_index": 2.058, "tauc_gap_ev": 5.614, "bulk_modulus_gpa": 148.942, "shear_modulus_gpa": 58.943, "electronic_dielectric_constant": 4.12, "hse06_gap_between_levels_at_gamma_ev": 5.708, "failures": [], "structure_from_the_learned_potential": {"cubic_cell_side_angstrom": 10.717, "positions_angstrom": {"Hf": [[9.561, 9.892, 2.942], [6.046, 7.546, 10.23], [2.812, 1.186, 8.472], [8.57, 7.225, 1.364], [10.056, 9.368, 10.136], [0.105, 5.217, 9.75], [0.495, 2.945, 7.179], [1.929, 8.756, 4.899], [5.82, 5.41, 2.061], [0.897, 5.015, 4.568], [4.424, 10.685, 4.852], [0.366, 7.223, 7.203], [6.08, 2.207, 2.98], [9.019, 4.003, 2.026], [0.979, 1.513, 3.732], [5.647, 0.235, 9.131], [2.134, 5.079, 1.527], [6.414, 4.893, 7.533], [4.788, 9.272, 2.062], [9.945, 10.604, 6.536], [6.776, 7.539, 4.275], [1.609, 9.02, 1.732], [4.642, 8.023, 7.353], [8.538, 2.321, 9.011], [4.283, 4.987, 4.877], [5.369, 3.596, 10.405], [0.262, 1.911, 0.635], [2.982, 5.168, 7.866], [2.548, 7.611, 9.902], [7.892, 8.307, 7.447]], "O": [[6.178, 9.079, 8.533], [4.092, 4.698, 1.021], [10.146, 0.398, 4.493], [6.011, 10.1, 0.481], [2.611, 4.609, 5.918], [4.742, 0.601, 2.997], [8.426, 8.279, 3.267], [6.224, 5.661, 0.081], [4.128, 8.147, 0.497], [9.137, 2.826, 0.337], [5.275, 3.531, 6.292], [3.178, 10.459, 1.314], [0.792, 2.943, 5.124], [6.293, 8.087, 6.131], [4.388, 7.095, 9.116], [8.145, 8.007, 10.259], [4.688, 4.504, 8.737], [0.16, 7.296, 9.286], [2.173, 5.585, 9.801], [9.425, 5.56, 0.523], [1.852, 7.024, 1.133], [5.679, 9.216, 3.915], [3.824, 10.113, 8.711], [0.26, 4.995, 2.668], [5.127, 3.883, 3.467], [5.111, 6.5, 3.697], [6.759, 3.558, 1.462], [7.874, 3.368, 3.877], [4.679, 2.08, 1.069], [1.217, 6.888, 5.278], [0.923, 3.874, 0.377], [2.268, 3.173, 8.153], [7.298, 1.111, 10.194], [6.042, 1.388, 4.996], [6.383, 7.667, 1.683], [7.466, 0.855, 2.323], [6.811, 6.665, 8.321], [7.019, 5.606, 5.316], [9.47, 1.702, 7.269], [2.714, 5.125, 3.472], [7.932, 3.775, 6.679], [3.71, 9.042, 5.883], [0.679, 9.157, 6.446], [9.658, 4.912, 5.022], [10.276, 2.445, 2.542], [2.472, 7.358, 7.755], [1.173, 1.013, 7.311], [0.463, 0.149, 1.907], [8.723, 10.092, 0.942], [9.36, 9.53, 8.263], [4.209, 1.125, 6.639], [10.267, 8.35, 1.319], [2.249, 1.492, 10.476], [3.1, 8.64, 3.131], [9.186, 6.967, 6.908], [4.597, 1.935, 9.275], [10.086, 3.605, 8.798], [0.738, 5.221, 7.566], [10.175, 0.73, 9.919], [8.404, 9.571, 5.91], [2.229, 2.166, 2.195], [2.379, 0.191, 4.513], [7.056, 3.672, 9.139], [6.626, 1.329, 7.639], [1.388, 9.283, 10.369], [7.821, 5.734, 2.617], [4.61, 6.069, 6.65], [0.51, 8.902, 3.499]], "Si": [[3.205, 1.367, 1.14], [8.146, 4.379, 5.174], [5.641, 1.958, 6.48], [7.382, 0.238, 0.846]]}}, "structure_relaxed_by_dft": {"cubic_cell_side_angstrom": 10.685, "positions_angstrom": {"Hf": [[9.494, 9.906, 2.924], [6.024, 7.509, 10.194], [2.786, 1.171, 8.435], [8.546, 7.213, 1.359], [10.022, 9.337, 10.087], [0.091, 5.208, 9.713], [0.491, 2.948, 7.133], [1.915, 8.726, 4.872], [5.809, 5.391, 2.068], [0.909, 4.998, 4.536], [4.41, 10.643, 4.838], [0.358, 7.207, 7.177], [6.077, 2.193, 2.991], [8.979, 3.989, 2.001], [0.979, 1.509, 3.709], [5.617, 0.221, 9.138], [2.134, 5.079, 1.507], [6.379, 4.886, 7.519], [4.774, 9.223, 2.065], [9.906, 10.567, 6.489], [6.794, 7.519, 4.286], [1.584, 9.008, 1.728], [4.612, 8.017, 7.338], [8.503, 2.315, 8.941], [4.272, 4.982, 4.867], [5.371, 3.576, 10.377], [0.254, 1.915, 0.614], [2.977, 5.158, 7.86], [2.541, 7.621, 9.863], [7.865, 8.273, 7.441]], "O": [[6.153, 9.047, 8.519], [4.088, 4.673, 1.022], [10.094, 0.433, 4.473], [5.993, 10.079, 0.489], [2.596, 4.617, 5.907], [4.743, 0.581, 2.988], [8.402, 8.271, 3.234], [6.211, 5.629, 0.089], [4.125, 8.118, 0.482], [9.099, 2.822, 0.319], [5.239, 3.513, 6.291], [3.17, 10.423, 1.316], [0.847, 2.938, 5.087], [6.264, 8.055, 6.133], [4.365, 7.05, 9.078], [8.122, 7.991, 10.214], [4.673, 4.486, 8.727], [0.16, 7.299, 9.256], [2.16, 5.584, 9.781], [9.386, 5.547, 0.516], [1.853, 7.025, 1.123], [5.674, 9.173, 3.904], [3.793, 10.042, 8.687], [0.265, 5.009, 2.645], [5.114, 3.859, 3.47], [5.121, 6.488, 3.702], [6.759, 3.544, 1.477], [7.853, 3.346, 3.877], [4.686, 2.058, 1.062], [1.196, 6.87, 5.256], [0.917, 3.873, 0.364], [2.26, 3.156, 8.124], [7.264, 1.137, 10.169], [6.026, 1.384, 4.989], [6.364, 7.635, 1.669], [7.48, 0.837, 2.34], [6.799, 6.64, 8.322], [7.004, 5.573, 5.334], [9.45, 1.702, 7.211], [2.722, 5.124, 3.448], [7.885, 3.717, 6.685], [3.698, 9.0, 5.841], [0.675, 9.132, 6.429], [9.655, 4.847, 5.062], [10.251, 2.464, 2.522], [2.458, 7.341, 7.725], [1.159, 1.002, 7.265], [0.446, 0.174, 1.896], [8.702, 10.063, 0.913], [9.305, 9.527, 8.221], [4.205, 1.097, 6.644], [10.24, 8.334, 1.305], [2.24, 1.491, 10.443], [3.084, 8.601, 3.119], [9.143, 6.913, 6.905], [4.572, 1.916, 9.239], [10.054, 3.589, 8.763], [0.738, 5.21, 7.561], [10.131, 0.735, 9.861], [8.389, 9.479, 5.845], [2.234, 2.172, 2.188], [2.375, 0.194, 4.491], [7.034, 3.677, 9.123], [6.622, 1.31, 7.636], [1.382, 9.287, 10.332], [7.804, 5.73, 2.638], [4.602, 6.043, 6.646], [0.49, 8.917, 3.492]], "Si": [[3.203, 1.361, 1.134], [8.128, 4.336, 5.185], [5.632, 1.946, 6.478], [7.367, 0.253, 0.844]]}}, "run_times": ["melt and quench on the learned potential PET-MAD-S 1.6 (with VASP's single points, to correct its pressure), 6 runs (99 to 102 atoms): 3,299 to 9,871 s each on 4 vCPUs (AMD EPYC, Intel Xeon).", "r²SCAN+rVV10 relaxation in VASP, 6 runs (99 to 102 atoms): 497 to 619 s each on 16 vCPUs (AMD EPYC, Intel Xeon).", "r²SCAN response to a field in VASP, 4 runs (99 to 102 atoms): 863 to 2,133 s each on 16 vCPUs (AMD EPYC, Intel Xeon).", "r²SCAN+rVV10 force constants in VASP, 4 runs (99 to 102 atoms): 578 to 842 s each on 16 vCPUs (AMD EPYC, Intel Xeon).", "r²SCAN+rVV10 elastic constants in VASP, 6 runs (99 to 102 atoms): 802 to 1,333 s each on 16 vCPUs (AMD EPYC, Intel Xeon).", "HSE06 levels in VASP, 4 runs (99 to 102 atoms): 216 to 368 s each on 16 vCPUs (AMD EPYC, Intel Xeon).", "r²SCAN optical spectrum in VASP, 4 runs (99 to 102 atoms): 571 to 934 s each on 16 vCPUs (AMD EPYC, Intel Xeon)."]}